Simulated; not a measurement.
{"formula": "K4AmF10", "space_group": "C2/m", "property": "magnetic ordering temperature, exchange couplings and magnons", "method": {"name": "r²SCAN fit to collinear orders' energies, with a classical Monte Carlo", "program": "The DFT code and UppASD 6.0.2", "known_error": "Our tests had too few crystals with such spins to give its error."}, "notes": ["These values belong to the calculated collinear order, which may well not be the real one, and another order would have others.", "The couplings are from the energies of collinear orders, with the relaxed crystal held. 10 runs were made, in cells of up to 30 atoms. The k-meshes have 16 to 24 points.", "The Curie–Weiss temperature is much rougher than an ordering temperature, and can have the wrong sign where couplings compete.", "With the same couplings, quantum spins S would have mean-field and Curie–Weiss temperatures (S + 1)/S times as large as these classical ones.", "The remaining notes are on the crystal's structure and ground state.", "Nearly all the compounds of Am from which the hull is built are copies of like elements' compounds, so a missing competing phase is likelier than usual.", "A partly filled 5f shell has several states in r²SCAN, and a calculation can end in one that is up to 0.1 eV per atom above the lowest, with another gap and another ranking of the magnetic orders. An order of the 5f electrons can distort a crystal far more here than it really does: in our tests it strained a cubic one by 3.5%. In our tests against measurement, r²SCAN bound trivalent americium too weakly, by about 0.8 eV for each Am atom, and tetravalent by 0.4. So it can make americium divalent where it really isn't.", "r²SCAN puts the filled 5f levels of americium too high and the empty ones too low, so the real gap may be much wider than r²SCAN's, as it was by 1.5 to 2 eV in our tests of three dioxides.", "r²SCAN can choose the wrong magnetic order, or give one to a crystal that really has none."], "caution": "Some of these results are doubtful; see the notes after them.", "structure": {"cell": {"a": 13.258, "b": 5.738, "c": 9.395, "beta": 133.26}, "sites": [["K", "4i", 0.2187, 0, 0.8301], ["K", "4i", 0.3923, 0, 0.5915], ["Am", "2a", 0, 0, 0], ["F", "4h", 0, 0.1746, 0.5], ["F", "8j", 0.0796, 0.2173, 0.9058], ["F", "8j", 0.1667, 0.2149, 0.2495]], "relaxed_in": "r²SCAN", "starting_structure": "a guess, made by putting other elements into another crystal's structure, with its cell estimated from like compounds, by learned potentials and a fit to DFT's volumes"}, "values": {"curie_temperature_K": null}, "ground_state": {"method": "r²SCAN", "program": "dft", "energy_above_hull_meV_per_atom": 18, "magnetic_order": "ferromagnetic", "kind_of_order_is_decided_in_this_method": false}, "notes_on_the_results": {"notes": ["The fit is too poor for any of the figures below to be given as a value. Such a misfit comes from couplings of more than two spins, from orbitals that are filled differently in different orders, or from longer couplings than could be fitted.", "They are fitted to E = −Σ J e·e over pairs of unit vectors, so a positive J favours parallel spins. There are 4 couplings, out to 9.4 Å, which take in those of longer bonds. Of the couplings, 3 are too small to tell from none, and taken as none. The fit misses the energies by 170 meV per spin, where those energies span 730 meV per spin. The spins are Am 3.0 μB, as their shares of the net moment when all are parallel. Spin–orbit coupling is left out, and the functional describes the f moments of Am badly, so what follows may be far from the truth.", "The chief couplings in meV, each with the first atom's number of such neighbours: Am–Am +199.4 (2 at 5.74 Å).", "All of one atom's couplings add up to: Am +399 meV.", "In the model this order is stable against every small turn, so no spiral, canting or other order lies lower.", "In a classical Monte Carlo (UppASD) it orders at 47 K, against 1540 K in mean field. Its couplings of over a twentieth of the strongest join the spins only into chains. The Monte Carlo's figure then rests on what little holds the order together, and on the shape of the sample that was simulated, so it isn't given as a value. Whether and where the real crystal orders would also depend on quantum fluctuations and on the anisotropy, which is left out. The Curie–Weiss temperature is +1540 K for these classical spins.", "Magnons, by UppASD's linear spin-wave theory without anisotropy: their band is 532 meV wide, and some spins twist almost freely, at least in one direction, so no stiffness is given for the long waves.", "The remaining notes are on the crystal's structure and ground state.", "The crystal's relaxation began in space group I4/m with 15 atoms in the primitive cell, and didn't keep that symmetry.", "The ground state's moments on americium are the spins alone, without the orbital moments that spin–orbit coupling brings. The real moments on americium, and their order, may be quite different, or they may vanish.", "The magnetic order is undecided, since the lowest states are too close to rank with confidence."]}, "run_times": {"this_property": ["r²SCAN single point, 10 runs (30 atoms, spin-polarised): from 35 s to 85 s (both of those: 16 k-points) on 16 vCPUs (Intel Xeon), summing to 9.6 min.", "UppASD, classical Heisenberg Monte Carlo temperature scan with the model's ground state and spin waves (1 spin and 1 coupling per cell, supercells of some thousands of spins): 23 s on 16 vCPUs (AMD EPYC).", "Together these used 2.7 vCPU-hours."]}}